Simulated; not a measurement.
{"formula": "Pa2PuS6", "space_group": "C2/m", "property": "magnetic ground state among collinear orders", "method": {"name": "r²SCAN+rVV10", "program": "dft", "known_error": "On compounds of Ce, Yb and the actinides in our tests, it told rightly whether a magnet has a net moment or is an antiferromagnet in 29 of 41, and gave moments to 30 of 43 that have no magnetic order."}, "notes": ["The moments are spins alone, and a site's is that within a sphere whose radius is about 0.4 of its atom's shortest bond.", "A label such as S1 counts that element's sites, in the structure's order.", "The values with spin–orbit coupling rest on a further run, with no atom moved and the spins started along c. All the others leave it out. A small change in an actinide's spin doesn't show that the coupling matters little.", "The polarisation is averaged over about 0.1 eV.", "Few compounds of Pa have been made, so a missing competing phase is likelier than usual.", "A partly filled 5f shell has several states in r²SCAN, and a calculation can end in one that is up to 0.1 eV per atom above the lowest, with another gap and another ranking of the magnetic orders.", "The moments on protactinium and plutonium are the spins alone, without the orbital moment, which opposes the spin and is usually as large or larger. The real moments on protactinium and plutonium, and their order, may be quite different, or they may vanish. With five 5f electrons plutonium's real moment is about 1 μB at most, and with six it is zero, so a larger spin here doesn't mean a larger real moment.", "r²SCAN+rVV10 can give a metal moments that are too large, or that the real one lacks, and can choose the wrong order."], "caution": "Some of these results are doubtful; see the notes after them.", "structure": {"cell": {"a": 13.462, "b": 4.083, "c": 9.194, "beta": 98.23}, "sites": [["Pa", "4i", 0.3365, 0, 0.6671], ["Pu", "2a", 0, 0, 0], ["S", "4i", 0.0333, 0, 0.3098], ["S", "4i", 0.2994, 0, 0.3661], ["S", "4i", 0.3599, 0, 0.9529]], "relaxed_in": "r²SCAN+rVV10", "starting_structure": "a calculated one from the Alexandria database"}, "values": {"magnetic_order": "ferromagnetic", "kind_of_order_is_decided_in_this_method": false, "net_moment_μB_per_formula_unit": 6.0, "magnetisation_T": 0.28, "site_moments_μB": {"Pa": 0.48, "Pu": 4.69, "S1": -0.04, "S3": -0.06}, "spin_polarisation_at_fermi_level_percent": 100, "whole_band_gap_of_the_insulating_spin_eV": 2.35, "with_spin_orbit": {"sizes_of_spin_moments_μB": {"Pa": 0.39, "Pu": 4.5}, "net_spin_moment_μB_per_formula_unit": 5.67}, "without_it_on_the_same_k_points": {"sizes_of_spin_moments_μB": {"Pa": 0.48, "Pu": 4.69}, "net_spin_moment_μB_per_formula_unit": 6.0}, "list_of_orders": [{"order": "parallel spins", "energy_meV_per_magnetic_atom": 0}, {"order": "spins opposed in none of the Pa–Pu pairs at 4.06 Å, none of the Pa–Pa pairs at 4.12 Å and all at 5.72 Å", "energy_meV_per_magnetic_atom": 0.7}, {"order": "spins opposed in none of the Pa–Pu pairs at 4.06 Å, half of the Pa–Pa pairs at 4.12 Å and half at 5.72 Å", "energy_meV_per_magnetic_atom": 4.3}, {"order": "Pa opposed to Pu (spins opposed in all of the Pa–Pu pairs at 4.06 Å, none of the Pa–Pa pairs at 4.12 Å and none at 5.72 Å)", "energy_meV_per_magnetic_atom": 8.6}]}, "ground_state": {"method": "r²SCAN+rVV10", "program": "dft", "energy_above_hull_meV_per_atom": 134}, "notes_on_the_results": {"notes": ["By their coarse meshes of k-points, the list's energies can be several meV off.", "The magnetic order is undecided, since the lowest states are too close to rank with confidence. One of them has opposed spins and no net moment, and the values are for another.", "This is the lowest state found from 16 collinear starts. The list's distances and energies, per Pa or Pu atom, are from rougher runs with fewer k-points, on the structure relaxed from parallel spins. With the full k-points, and relaxed only where that promised a gain, the best other state lies 0.7 meV per Pa or Pu atom higher. The list leaves out further states, from +8.8 up.", "It is a half-metal, with its gap in the minority spin. r²SCAN puts the filled 5f levels of protactinium and plutonium too high and the empty ones too low, which can close a gap, and then makes its magnetic order and spin polarisation unreliable."]}}